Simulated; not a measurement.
{"property": "migration barrier of a dopant or an impurity", "host": "SiC", "host_structure": "4H", "guest": "N", "defect": "interstitial N", "charge": 0, "unpaired_electrons": 1, "choice_of_charge": "A rough first look in r²SCAN tried the charges +3, +1, 0 and −1. This one was taken as the lowest of those over part of the gap. It needn't be the stable one at a given Fermi level.", "definition": "The highest point of the lowest path that was found on which the guest can travel without end in at least one direction, counted from the defect's lowest form (a form is a relaxed local minimum), at a fixed charge and spin. As for diffusion in equilibrium, the path needn't pass through that form, though a guest that starts there has to get out of it first. The guest may take a host atom's site while that atom stays beside it (within 3.3 Å for the lowest form, unless the path has a lower one, and about 4.7 Å on the way, or 0.3 Å more in the larger cell). It leaves out the energy to form the defect, and any trapping at others.", "method": "Plane-wave PAW DFT in our DFT code, on the host's r²SCAN lattice, with the supercell fixed and all atoms free. Forms were relaxed from many starts and joined by climbing-image elastic bands, in r²SCAN at 420 eV, in 96 sites with one mean-value k-point. The search then went on from its low forms and hops in 400 sites with one mean-value k-point. In all it took 145 relaxations and 122 bands in r²SCAN. r²SCAN's barrier is from single points on the deciding structures, at 520 eV with 2×2×2 k-points. HSE06's adds to each of those the change from r²SCAN to HSE06 in the 96-site cell, where both relaxed the forms and the bands. HSE06 had no search of its own. The number of unpaired electrons was held, and a path on which it changes could be lower. There is no zero-point, thermal, spin–orbit or added dispersion term.", "known_errors": "Against measured barriers of interstitials, r²SCAN missed 13 in covalent semiconductors, mostly silicon, by 0.11 eV on average (at worst 0.75 too low); 5 of H, Li and He in TiO₂, SnO₂ and In₂O₃ by 0.42 eV on average (at worst 1.15 too low); and 10 loosely measured ones, most in nitrides, by 0.43 eV on average (at worst 1.15 too low). HSE06 did about as well. None was of a halogen or in HfO₂, ZrO₂ or Al₂O₃, and a measured barrier can include trapping or be along a harder direction. The search can miss a lower form or path. A second one, with other random starts and twice the effort, moved 3 of 97 barriers by over 0.1 eV. VASP, on the same structures, came within 0.02 eV of 18 r²SCAN barriers of closed-shell defects in hosts with a gap, on average, and 0.11 at worst.", "migration_barrier_eV": {"r2SCAN": 2.44, "HSE06": 2.57}, "r2SCAN_barrier_is_for_travel": "within the (0 0 1) plane", "directions": {"about": "These are r²SCAN's as relaxed, and those by extent count from form A. Directions and planes are in the conventional cell, and stand for their equivalents, which together may span more dimensions than one path does. All but the lowest had a lighter search, and so are upper bounds.", "r2SCAN_barriers_by_extent_of_travel_eV": {"within the (0 0 1) plane": 2.44, "in all three dimensions": 3.08}}, "path": {"about": "Structures and energies here are r²SCAN's as relaxed, before the final single points, and energies count from form A. A letter stands for all of a form's copies by symmetry, and a hop may be taken either way. Up to five of the lowest forms are listed, with those on the path. Other atoms than those named may lie well off their sites.", "forms": {"A": {"r2SCAN_energy_eV": 0.0, "is": "N 0.8 Å from a site of C. Nearest to the guest are 1 C at 1.38 Å and 2 Si at 1.68 to 1.71 Å."}, "B": {"r2SCAN_energy_eV": 0.15, "is": "N 0.8 Å from a site of C. Nearest to the guest are 1 C at 1.38 Å and 2 Si at 1.71 Å."}, "C": {"r2SCAN_energy_eV": 0.29, "is": "N 0.8 Å from a site of C. Nearest to the guest are 1 C at 1.39 Å and 2 Si at 1.71 Å."}, "D": {"r2SCAN_energy_eV": 0.31, "is": "N 0.8 Å from a site of C. Nearest to the guest are 1 C at 1.38 Å and 2 Si at 1.70 Å."}, "E": {"r2SCAN_energy_eV": 0.64, "is": "N 0.9 Å from a site of C. Nearest to the guest are 1 C at 1.38 Å, 1 Si at 1.66 Å and 1 Si at 1.88 Å."}}, "hops": [{"hop": 1, "between": ["A", "C"], "largest_moves": "N by 1.8 Å", "r2SCAN_energies_along_it_eV": [0.0, 1.54, 2.44, 0.9, 0.63, 0.26], "is_the_highest": true, "its_moments_or_occupations_change_on_the_way": true}, {"hop": 2, "between": ["A", "A"], "largest_moves": "N by 1.1 Å and C by 0.9 Å", "r2SCAN_energies_along_it_eV": [0.0, 0.32, 0.77, 0.6, -0.04]}], "a_sequence_of_hops_that_repeats": [1, 1, 2], "at_the_highest_saddle": "Nearest to the guest are 2 Si at 1.63 to 1.76 Å and 2 C at 1.75 to 1.95 Å."}, "r2SCAN_as_relaxed_by_sites_in_the_supercell_eV": {"96": 2.42, "400": 2.44, "96, for the larger cell's form and saddle": 2.42}, "structures": {"about": "The cells are the host's r²SCAN ones. The atoms are those within 4.5 Å of the guest, in Å from it, as r²SCAN relaxed them. The saddle needn't lie beside the lowest form.", "space_group": "P6_3mc (186)", "conventional_cell_ang": [[3.078, 0.0, 0.0], [-1.539, 2.665, 0.0], [0.0, 0.0, 10.077]], "supercell_ang": [[15.388, 0.0, 0.0], [-7.694, 13.326, 0.0], [0.0, 0.0, 20.153]], "lowest_form": ["N 0.00 0.00 0.00", "C 0.97 -0.57 0.80", "Si 0.40 -0.24 -1.62", "Si -1.20 0.69 1.01", "C -1.12 0.64 -2.19", "Si 2.28 0.59 1.21", "Si 0.62 -2.27 1.21", "C -1.08 2.44 0.45", "C -2.66 -0.29 0.44", "C 2.04 0.57 -2.06", "C 0.52 -2.06 -2.06", "Si -1.05 2.38 -1.46", "Si -2.59 -0.29 -1.46", "C -0.98 0.56 2.90", "C 2.07 2.32 0.49", "C -0.98 -2.96 0.49", "Si 2.05 2.34 -1.41", "Si -1.00 -2.95 -1.41", "Si 0.51 3.23 1.09", "Si -2.54 -2.06 1.09", "C 3.72 -0.33 0.48", "C 2.14 -3.06 0.48", "C 2.14 0.59 3.07", "C 0.56 -2.15 3.07", "Si 3.59 -0.31 -1.41", "C 0.52 3.24 -2.06", "Si 2.06 -2.96 -1.41", "C -2.56 -2.08 -2.06", "Si 0.55 1.46 3.59", "Si -0.99 -1.21 3.59", "Si -1.07 0.61 -4.02", "Si -2.59 3.29 1.09", "Si -4.15 0.59 1.09", "Si 3.64 -2.11 1.10", "Si 2.09 -1.21 3.65", "C 0.53 3.24 2.98", "C -2.54 -2.08 2.98", "Si 2.06 0.58 -3.96"], "highest_saddle": ["N 0.00 0.00 0.00", "Si 1.26 -0.72 -0.75", "C 1.14 -0.64 1.17", "Si -0.70 0.42 1.56", "C -0.98 0.58 -1.58", "Si -2.28 -0.48 -0.81", "Si -0.71 2.23 -0.81", "C -2.28 -0.49 1.09", "C -0.70 2.24 1.09", "C 0.95 -2.35 -1.48", "C 2.52 0.38 -1.47", "Si 0.93 -2.37 1.75", "Si 2.52 0.40 1.75", "Si -0.64 -3.15 -0.81", "Si 2.42 2.15 -0.81", "C -0.64 -3.15 1.08", "C 2.42 2.15 1.08", "C -2.18 -2.26 -1.45", "Si -0.67 0.40 -3.38", "C 0.88 3.04 -1.45", "Si -2.20 -2.26 1.70", "C -0.63 0.38 3.52", "Si 0.87 3.05 1.70", "C -3.80 0.40 -1.46", "C -2.24 3.11 -1.46", "Si 2.48 -3.23 -0.81", "Si 4.05 -0.51 -0.81", "Si -3.77 0.40 1.71", "Si 0.91 -2.29 -3.36", "Si -2.22 3.09 1.71", "Si 2.44 0.38 -3.36", "C 2.47 -3.22 1.08", "C 4.03 -0.51 1.08", "C -0.64 -1.39 -3.96", "C 0.89 1.27 -3.96", "C 0.90 -2.30 3.62", "C 2.46 0.39 3.62", "Si -3.75 2.18 -0.82", "C -3.75 2.18 1.08", "Si -0.64 -1.39 4.20", "Si 0.89 1.27 4.20"]}, "warnings_in_any_run_including_those_set_aside": {"cutoff_below_recommended": "The cutoff of 420 eV is below the recommended 500 eV.", "changed_spin": "The magnetic moment of an atom or the cell changed by 0.1 Bohr magnetons between two SCF runs.", "lost_moment": "An atom or the cell lost its initial magnetic moment.", "neb_electronic_states": "The barrier may be based on energies from two different electronic states.", "neb_end_point": "The last end point has a residual force of 0.0839 eV/Å, so the barrier from this end point is underestimated."}, "run_times": ["a first look at one charge, with several r²SCAN relaxations side by side, in our DFT code (97 atoms): 200 s on 16 vCPUs (AMD EPYC).", "a stretch of the search, which is many r²SCAN relaxations and elastic bands, in our DFT code, 4 runs (97 atoms): 830 to 6,215 s each on 16 vCPUs (AMD EPYC).", "r²SCAN single point, in our DFT code, 2 runs (97 atoms): 18 to 25 s each on 16 vCPUs (AMD EPYC).", "a stretch of the search, which is many r²SCAN relaxations and elastic bands, in our DFT code (401 atoms): 6,038 s on 32 vCPUs (AMD EPYC).", "r²SCAN single point, at the higher cutoff and on the finer mesh, in our DFT code, 3 runs (401 atoms): 541 to 583 s each on 16 vCPUs (AMD EPYC).", "relaxations in r²SCAN and then in HSE06, in our DFT code, 2 runs (97 atoms): 144 to 157 s each on 16 vCPUs (AMD EPYC).", "elastic bands in r²SCAN and then in HSE06, with their ends' relaxations, in our DFT code (97 atoms): 742 s on 16 vCPUs (AMD EPYC).", "HSE06 single point, in our DFT code (97 atoms): 60 s on 16 vCPUs (AMD EPYC)."]}